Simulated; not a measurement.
{"material": "amorphous SiO₂/largely crystalline HfO₂ with an oxide layer of V, at 3.6×10¹⁴ cations/cm²", "family": "thinner and thicker dipole layers between amorphous silica and largely crystalline hafnia", "design": {"dopant": "V", "codopant": null, "share": 50, "cations": 4}, "added_cations_1e14_per_cm2": {"V": 3.63}, "method": "Learned potentials made this structure. NEP89 quenched the two films, and PET-MAD relaxed them, and then, with every mass set to 25 u, melted the middle of the stack at 5000 K, held it at 3200 K for 4.5 ps, cooled it to 1400 K in 9 ps and then to 100 K, and relaxed it. r²SCAN at 500 eV (PAW, Γ point, dipole correction) then relaxed it for up to 12 steps, towards 0.12 eV/Å. Atoms tagged 0 stayed where the potentials put them, and those tagged 2 moved as one body. The undoped stacks' and crystalline oxides' values were calculated beforehand in the DFT code, with the same PAW files. A threshold shift is the vacuum step of a blank, which is the same stack with a layer of HfO₂, less this stack's. The blank's layer has as many cations as this one. What HSE06 adds to the blank is taken from a blank with eight. No cell was tested for whether bonds still join the silica to the hafnia.", "check_against_measurements": "At this dose the method failed its check. With La, Al and Y, mean shifts from the blank were 0.165 V off, where predicting no shift gives 0.166, though the three came out in the measured order. From the stack with no layer, which wasn't the check's zero, they were 0.05 V off. The measured values were interpolated or scaled from other doses, and the other elements and quantities are unchecked at this one. No measured shift was compared for V.", "limits": "There is no silicon channel, gate metal or fixed charge, and the layer was put at the interface by hand. The potentials have no explicit long-range electrostatics. PET-MAD's energies favour large dipoles more than r²SCAN's do, so it probably exaggerates differences between layers. The slab's free faces can set its gap. The melt's height is fixed by an assumed volume for each oxide, which the added thickness mostly repeats.", "note": "This is one small glass. Its step scatters from glass to glass by 0.6 to 1.2 V, depending on the layer, so only the mean of many is a prediction. A state's shares are as the DFT code divides it among the atoms, and another division would give other shares.", "zero_of_the_shifts": "The blank only adds HfO₂ to HfO₂, which should shift nothing, yet its vacuum step lies 0.21 ± 0.05 V from that of the stack with no layer, for an unknown cause. So the zero of these shifts is unsure by about that much, and those from the blank were mostly more negative than the measured ones. This layer's mean shift is negative from the blank and positive from the stack with no layer, so the calculation doesn't show which way it moves a threshold.", "threshold_shift_of_all_cells_V": {"mean": -0.183, "standard_error": 0.064, "cells": 127, "mean_from_the_stack_with_no_layer": 0.032}, "r2SCAN": {"vacuum_step_hafnia_less_silica_eV": -1.555, "slab_gap_eV": 2.142, "highest_filled_state_shares": {"O": 0.96, "Si": 0.0, "Hf": 0.04, "V": 0.0}, "lowest_empty_state_shares": {"O": 0.24, "Si": 0.01, "Hf": 0.04, "V": 0.72}, "threshold_shift_V": 0.596, "largest_force_left_eV_per_angstrom": 0.087, "dopants": {"V": {"effective_coordination_number": 3.63, "oxygen_bond_angstrom": 1.708, "share_of_its_oxygens_on_Si": 0.19, "share_of_its_oxygens_on_Hf": 0.81}}, "Si_O_Si_bridges": 43, "oxygens_on_one_Si": 11, "O_O_bonds": 0}, "structure_from_the_learned_potentials": {"cell_angstrom": [10.5, 10.5, 28.0], "elements": "O O O Si O O Si Si O O O O O O Si O O Si Si O O O Si O O Si Si Si Si O O O Si Si O O O O O O O O O Si O Si O O O O O O Si Si Si O Si O Si O Si O O Si O Si Si O O O O O O O Hf O O O Hf O O O Hf O O O O Hf Hf Hf O Hf Hf Hf O Hf Hf O Hf O Hf Hf O O O Hf Hf O O O O O Hf O O O Hf O O O Hf Hf O Hf O Hf Hf O O O O O O O O O Hf O O O O O O O O O O V V O V O O O O O V O", "tags": "00101011101100111000011000001111010101111000110011001100011111110000110021212221121112122211212111211121221221111212221222212111111222112222121211111111111111", "positions_angstrom": [[1.993, 1.491, 8.714], [4.124, 2.274, 7.317], [5.952, 1.285, 15.143], [9.264, 4.665, 5.793], [8.816, 9.512, 10.154], [5.684, 2.677, 5.286], [6.178, 9.943, 8.616], [3.862, 4.8, 12.579], [9.216, 3.561, 12.234], [8.797, 4.752, 7.348], [0.78, 10.189, 10.942], [1.196, 5.636, 9.322], [2.145, 7.383, 7.778], [10.11, 0.345, 8.47], [5.788, 7.788, 10.706], [1.833, 8.282, 12.563], [3.17, 3.715, 9.567], [0.971, 0.713, 7.707], [4.201, 2.12, 5.712], [4.209, 0.537, 5.35], [8.827, 8.846, 5.803], [7.104, 2.364, 11.285], [9.976, 0.134, 10.066], [0.707, 1.694, 6.424], [6.186, 9.282, 5.782], [2.077, 8.446, 6.545], [9.853, 7.606, 6.113], [4.667, 9.713, 6.17], [5.954, 4.87, 10.535], [9.236, 9.931, 16.882], [9.567, 1.484, 10.781], [5.293, 6.307, 10.303], [0.854, 7.152, 8.742], [9.79, 3.063, 10.788], [7.365, 2.613, 7.417], [4.883, 4.067, 11.536], [4.688, 10.034, 7.759], [6.12, 0.52, 9.827], [9.693, 8.551, 12.326], [0.647, 7.88, 10.144], [7.464, 10.305, 12.117], [10.065, 7.369, 7.739], [2.804, 2.816, 5.139], [7.881, 3.848, 8.334], [7.73, 9.736, 14.718], [7.593, 3.584, 12.254], [1.689, 9.894, 7.15], [1.978, 3.761, 7.416], [0.834, 3.46, 10.706], [7.242, 7.775, 11.474], [3.549, 8.567, 5.869], [7.71, 10.076, 7.806], [6.508, 0.882, 11.358], [1.934, 4.561, 10.27], [2.926, 2.761, 8.284], [8.186, 3.61, 5.12], [1.425, 3.113, 6.03], [6.087, 8.485, 9.272], [9.863, 3.065, 15.576], [6.829, 3.384, 13.623], [8.291, 8.983, 11.601], [8.954, 3.591, 9.513], [7.241, 4.967, 11.505], [0.655, 8.683, 11.558], [9.304, 6.249, 5.376], [7.235, 2.443, 5.794], [7.643, 9.903, 6.195], [7.726, 0.898, 5.504], [6.498, 4.365, 9.071], [2.545, 5.155, 11.674], [0.268, 4.088, 5.46], [0.856, 7.983, 5.561], [8.288, 4.85, 22.828], [9.607, 8.499, 19.09], [1.744, 3.098, 22.451], [0.73, 4.238, 15.53], [8.285, 1.351, 22.823], [0.272, 10.099, 21.066], [9.658, 8.348, 21.353], [4.875, 1.388, 19.134], [3.393, 7.261, 15.21], [0.27, 3.1, 21.064], [4.261, 5.616, 15.668], [1.428, 9.917, 18.324], [9.867, 4.82, 19.114], [2.995, 10.106, 20.868], [3.884, 9.958, 17.04], [1.744, 10.099, 22.454], [1.744, 6.597, 22.447], [6.995, 6.598, 22.455], [8.661, 4.283, 15.436], [5.345, 3.294, 18.488], [4.41, 8.35, 21.35], [5.138, 9.964, 18.547], [3.038, 8.351, 22.82], [8.338, 9.983, 18.789], [6.584, 6.649, 18.786], [6.382, 5.352, 15.497], [6.991, 3.098, 22.452], [10.02, 3.143, 17.246], [8.63, 3.247, 18.765], [0.584, 5.144, 17.374], [0.595, 1.35, 22.88], [4.513, 6.133, 13.24], [3.038, 4.848, 22.818], [9.658, 1.349, 21.352], [2.124, 2.751, 15.064], [5.847, 8.352, 22.88], [5.52, 3.098, 21.062], [3.444, 4.096, 14.052], [9.13, 1.321, 19.22], [8.221, 7.053, 14.49], [6.728, 3.224, 15.551], [2.997, 6.6, 20.864], [4.652, 9.512, 14.187], [5.523, 6.6, 21.065], [4.406, 1.348, 21.352], [0.597, 4.851, 22.877], [7.684, 6.926, 17.218], [8.246, 10.099, 20.869], [6.993, 10.099, 22.452], [9.656, 4.849, 21.353], [8.288, 8.349, 22.825], [3.63, 7.98, 13.308], [0.597, 8.346, 22.878], [3.275, 6.519, 18.679], [0.2, 8.368, 17.356], [0.326, 2.088, 14.646], [6.909, 4.654, 19.018], [2.212, 1.686, 16.738], [7.098, 2.688, 17.573], [8.245, 6.599, 20.869], [0.273, 6.598, 21.058], [5.846, 4.849, 22.877], [4.669, 8.452, 11.634], [4.199, 8.267, 19.242], [4.409, 4.848, 21.348], [5.844, 1.348, 22.878], [2.991, 3.094, 20.865], [3.037, 1.35, 22.828], [4.242, 4.831, 19.289], [8.242, 3.102, 20.868], [10.055, 6.587, 16.489], [5.524, 10.1, 21.059], [6.736, 8.69, 19.13], [3.26, 1.298, 14.187], [5.183, 0.976, 12.324], [7.908, 0.214, 15.918], [4.808, 0.659, 13.99], [4.866, 3.567, 16.573], [2.211, 10.435, 16.954], [1.358, 6.975, 18.289], [1.358, 9.404, 15.906], [2.668, 5.201, 17.072], [6.802, 10.468, 17.387], [8.505, 1.88, 15.495], [8.072, 6.083, 15.7], [5.0, 6.508, 17.491]]}, "structure_after_r2SCAN": {"cell_angstrom": [10.5, 10.5, 28.0], "elements": "O O O Si O O Si Si O O O O O O Si O O Si Si O O O Si O O Si Si Si Si O O O Si Si O O O O O O O O O Si O Si O O O O O O Si Si Si O Si O Si O Si O O Si O Si Si O O O O O O O Hf O O O Hf O O O Hf O O O O Hf Hf Hf O Hf Hf Hf O Hf Hf O Hf O Hf Hf O O O Hf Hf O O O O O Hf O O O Hf O O O Hf Hf O Hf O Hf Hf O O O O O O O O O Hf O O O O O O O O O O V V O V O O O O O V O", "tags": "00101011101100111000011000001111010101111000110011001100011111110000110021212221121112122211212111211121221221111212221222212111111222112222121211111111111111", "positions_angstrom": [[1.993, 1.491, 8.714], [4.124, 2.274, 7.317], [5.89, 1.434, 15.071], [9.264, 4.665, 5.793], [8.806, 9.525, 10.144], [5.684, 2.677, 5.286], [6.183, 9.962, 8.597], [3.854, 4.882, 12.513], [9.187, 3.597, 12.21], [8.797, 4.752, 7.348], [0.775, 10.189, 10.919], [1.165, 5.622, 9.288], [2.145, 7.383, 7.778], [10.11, 0.345, 8.47], [5.777, 7.839, 10.683], [1.807, 8.314, 12.566], [3.161, 3.721, 9.564], [0.971, 0.713, 7.707], [4.201, 2.12, 5.712], [4.209, 0.537, 5.35], [8.827, 8.846, 5.803], [7.092, 2.416, 11.228], [9.967, 0.144, 10.061], [0.707, 1.694, 6.424], [6.186, 9.282, 5.782], [2.077, 8.446, 6.545], [9.853, 7.606, 6.113], [4.667, 9.713, 6.17], [5.944, 4.929, 10.478], [9.18, 10.099, 16.743], [9.573, 1.491, 10.798], [5.276, 6.363, 10.266], [0.854, 7.152, 8.742], [9.788, 3.07, 10.787], [7.365, 2.613, 7.417], [4.881, 4.14, 11.488], [4.688, 10.034, 7.759], [6.114, 0.557, 9.789], [9.67, 8.587, 12.315], [0.651, 7.861, 10.154], [7.45, 10.361, 12.073], [10.065, 7.369, 7.739], [2.804, 2.816, 5.139], [7.881, 3.848, 8.334], [7.609, 9.89, 14.636], [7.567, 3.648, 12.182], [1.689, 9.894, 7.15], [1.978, 3.761, 7.416], [0.832, 3.474, 10.718], [7.204, 7.824, 11.492], [3.549, 8.567, 5.869], [7.71, 10.076, 7.806], [6.498, 0.933, 11.311], [1.918, 4.573, 10.243], [2.926, 2.761, 8.284], [8.186, 3.61, 5.12], [1.425, 3.113, 6.03], [6.118, 8.508, 9.255], [9.822, 3.238, 15.422], [6.756, 3.506, 13.531], [8.269, 9.02, 11.593], [8.956, 3.578, 9.505], [7.247, 5.033, 11.424], [0.634, 8.695, 11.549], [9.304, 6.249, 5.376], [7.235, 2.443, 5.794], [7.643, 9.903, 6.195], [7.726, 0.898, 5.504], [6.494, 4.4, 9.031], [2.535, 5.224, 11.615], [0.268, 4.088, 5.46], [0.856, 7.983, 5.561], [8.257, 5.041, 22.69], [9.571, 8.676, 18.951], [1.713, 3.288, 22.314], [0.719, 4.383, 15.399], [8.255, 1.542, 22.686], [0.241, 10.29, 20.929], [9.628, 8.539, 21.215], [4.818, 1.569, 19.01], [3.385, 7.403, 15.156], [0.239, 3.291, 20.927], [4.256, 5.754, 15.594], [1.377, 10.061, 18.178], [9.857, 4.996, 18.977], [2.964, 10.296, 20.731], [3.836, 10.149, 16.913], [1.714, 10.29, 22.316], [1.714, 6.788, 22.31], [6.964, 6.789, 22.318], [8.637, 4.454, 15.267], [5.316, 3.47, 18.385], [4.38, 8.541, 21.212], [5.087, 10.148, 18.422], [3.008, 8.541, 22.682], [8.301, 10.16, 18.664], [6.595, 6.833, 18.671], [6.375, 5.5, 15.427], [6.96, 3.289, 22.315], [9.968, 3.317, 17.096], [8.611, 3.422, 18.633], [0.57, 5.292, 17.229], [0.565, 1.54, 22.742], [4.489, 6.222, 13.184], [3.008, 5.039, 22.68], [9.627, 1.54, 21.215], [2.058, 2.853, 14.898], [5.816, 8.543, 22.742], [5.49, 3.288, 20.924], [3.424, 4.17, 13.964], [9.1, 1.498, 19.087], [8.149, 7.224, 14.368], [6.692, 3.378, 15.454], [2.966, 6.791, 20.726], [4.664, 9.612, 14.123], [5.492, 6.791, 20.928], [4.375, 1.539, 21.215], [0.567, 5.042, 22.74], [7.665, 7.124, 17.08], [8.215, 10.29, 20.731], [6.963, 10.29, 22.314], [9.626, 5.04, 21.215], [8.258, 8.54, 22.688], [3.624, 8.079, 13.252], [0.567, 8.537, 22.741], [3.252, 6.71, 18.552], [0.15, 8.514, 17.21], [0.248, 2.256, 14.459], [6.904, 4.837, 18.877], [2.098, 1.828, 16.601], [7.061, 2.844, 17.476], [8.214, 6.79, 20.732], [0.242, 6.789, 20.92], [5.816, 5.039, 22.739], [4.639, 8.534, 11.566], [4.149, 8.461, 19.108], [4.379, 5.039, 21.21], [5.814, 1.539, 22.741], [2.961, 3.285, 20.727], [3.006, 1.541, 22.69], [4.227, 5.02, 19.159], [8.212, 3.293, 20.73], [10.009, 6.717, 16.346], [5.494, 10.291, 20.922], [6.699, 8.87, 19.007], [3.186, 1.355, 14.093], [5.169, 1.052, 12.269], [7.843, 0.386, 15.813], [4.764, 0.761, 13.927], [4.834, 3.726, 16.48], [2.151, 10.582, 16.805], [1.332, 7.154, 18.113], [1.301, 9.529, 15.765], [2.653, 5.354, 16.965], [6.75, 10.662, 17.284], [8.456, 2.043, 15.372], [8.061, 6.25, 15.585], [4.991, 6.692, 17.392]]}, "run_times": ["melt and quench of 2 cells with the learned potential PET-MAD, 64 runs (158 atoms): 4,164 to 5,514 s each on 4 vCPUs (AMD EPYC).", "r²SCAN relaxation, 128 runs (158 atoms): 107 to 878 s each on 16 vCPUs (AMD EPYC, Intel Xeon).", "HSE06 single point, 4 runs (158 atoms): 490 to 1,251 s each on 16 vCPUs (AMD EPYC, Intel Xeon)."]}